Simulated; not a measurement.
{"formula": "Y2Ti4In3C3", "space_group": "C2/c", "property": "Bader charges", "method": {"name": "r²SCAN, with Bader's analysis of the density", "program": "our DFT code", "known_error": "In our tests on over 100 crystals, our DFT code's and VASP's mean charges of an element differed by 0.01 e in the median, and by about 0.3 e at most, in perchlorates, where our DFT code's match a calculation with all the electrons."}, "notes": ["A Bader charge is not an oxidation state: in a salt it's usually smaller, and in an alloy it also counts how the atoms share the space.", "Our own script averages the atoms' charges, and gives any maximum of the density on a bond between two like atoms of a non-metal or metalloid to those atoms.", "Electrons between the atoms, as in an electride, count as an atom's unless the density has a maximum there."], "values": {"mean_charges_e": {"Y": 1.69, "Ti": 1.47, "In": -0.97, "C": -2.12}, "mean_basin_volumes_Å3": {"Y": 15.5, "Ti": 10.6, "In": 27.5, "C": 15.6}}, "structure": {"cell": {"a": 9.876, "b": 5.712, "c": 14.734, "beta": 103.09}, "sites": [["Y", "8f", 0.0437, 0.0803, 0.892], ["Ti", "8f", 0.1074, 0.4061, 0.0721], ["Ti", "8f", 0.2308, 0.4217, 0.4279], ["In", "4e", 0, 0.4448, 0.25], ["In", "8f", 0.2362, 0.152, 0.251], ["C", "4c", 0.25, 0.25, 0], ["C", "8f", 0.0888, 0.2661, 0.5001]], "relaxed_in": "r²SCAN", "starting_structure": "a calculated one from the Open Quantum Materials Database"}, "ground_state": {"method": "r²SCAN", "program": "our DFT code", "energy_above_hull_meV_per_atom": 85, "magnetic_order": "none"}, "run_times": {"this_property": ["Our DFT code, r²SCAN single point with Bader charges (24 atoms, 243 k-points): 18 s on 16 vCPUs (AMD EPYC)."]}}